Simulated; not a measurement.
{"formula": "BiMgO(AsO4)", "space_group": "P-1", "property": "dielectric response", "method": {"name": "r²SCAN perturbation theory, at 0 K", "program": "dft", "known_error": "In our tests of r²SCAN on salts of Pb or Bi, without spin–orbit coupling, the static permittivity was typically 17% from the measured one and up to 68% (12 crystals), and no electronic permittivity under 10 was compared with a measurement."}, "notes": ["The indices and the reflectance, at normal incidence, hold well below the gap and above the vibrations, and the polarisability is by Clausius and Mossotti's relation. A single permittivity is a mean over directions, and the single index and the reflectance follow from the mean electronic permittivity. The principal indices are listed lowest first, and the birefringence is their spread.", "Tensors have x along a and y in the plane of a and b, and a Born tensor is that of the atom at its site's listed position, with a row for each direction of the field. An element's sites are numbered in the structure's order.", "The listed frequencies are harmonic, at Γ and transverse, with each degenerate set given once. Stability away from Γ wasn't calculated.", "The remaining notes are on the crystal's structure and ground state.", "With spin–orbit coupling a gap in r²SCAN is usually too narrow, so it needn't be nearer the real one than the gap without."], "structure": {"cell": {"a": 5.29, "b": 6.764, "c": 6.868, "alpha": 110.81, "beta": 107.95, "gamma": 95.86}, "sites": [["Bi", "2i", 0.0921, 0.2609, 0.0321], ["Mg", "2i", 0.331, 0.8656, 0.7295], ["As", "2i", 0.3425, 0.3161, 0.6127], ["O", "2i", 0.0814, 0.2751, 0.3742], ["O", "2i", 0.234, 0.1549, 0.7258], ["O", "2i", 0.2688, 0.9998, 0.0477], ["O", "2i", 0.3721, 0.7394, 0.4277], ["O", "2i", 0.4181, 0.5832, 0.7921]], "relaxed_in": "r²SCAN", "starting_structure": "a guess, made by putting other elements into another crystal's structure, and relaxing or resizing it with learned potentials"}, "values": {"static_permittivity": 12.6, "electronic_permittivity": 3.83, "ionic_permittivity": 8.77, "refractive_index": 1.96, "principal_refractive_indices": [1.882, 1.951, 2.033], "birefringence": 0.152, "reflectance_below_the_gap": 0.105, "electronic_polarisability_Å3_per_formula_unit": 12.3, "static_permittivity_tensor": [[11.9, 4.6, -0.7], [4.6, 12.8, 0.1], [-0.7, 0.1, 13.1]], "electronic_permittivity_tensor": [[3.69, 0.25, -0.03], [0.25, 3.97, -0.07], [-0.03, -0.07, 3.82]], "born_charges_e": [{"site": "Bi", "mean": 4.03, "tensor": [[3.82, 0.82, -0.21], [1.11, 4.05, -0.18], [-0.45, 0.09, 4.23]]}, {"site": "Mg", "mean": 2.25, "tensor": [[2.56, -0.08, -0.17], [-0.27, 2.09, 0.13], [0.05, 0.17, 2.1]]}, {"site": "As", "mean": 3.67, "tensor": [[3.08, 0.8, 0.05], [0.08, 3.83, 0.06], [0.41, -0.49, 4.11]]}, {"site": "O1", "mean": -2.04, "tensor": [[-1.57, -0.25, -0.14], [-0.08, -1.31, 0.37], [-0.43, 0.66, -3.24]]}, {"site": "O2", "mean": -2.04, "tensor": [[-1.77, -0.64, 0.84], [-0.48, -2.15, 0.69], [0.91, 0.66, -2.19]]}, {"site": "O3", "mean": -2.19, "tensor": [[-2.13, -0.41, -0.17], [-0.15, -2.97, -0.24], [-0.23, -0.5, -1.45]]}, {"site": "O4", "mean": -1.71, "tensor": [[-2.0, 0.12, 0.16], [0.12, -1.39, -0.11], [0.16, 0, -1.75]]}, {"site": "O5", "mean": -1.98, "tensor": [[-1.99, -0.36, -0.34], [-0.33, -2.15, -0.72], [-0.42, -0.58, -1.8]]}], "infrared_active_frequencies_cm-1": [105, 122, 141, 205, 224, 232, 275, 307, 320, 334, 346, 384, 410, 421, 438, 476, 531, 793, 800, 833, 859], "permittivity_that_each_adds": [1.88, 1.67, 0.79, 0.05, 0.55, 0.23, 0.17, 0.59, 0.04, 0.36, 0.28, 0.09, 0.33, 0.38, 0.42, 0.09, 0.42, 0.18, 0.13, 0.08, 0.06], "other_optical_frequencies_cm-1": [65, 87, 114, 140, 152, 170, 199, 214, 234, 282, 310, 319, 348, 372, 401, 433, 458, 466, 488, 595, 779, 781, 838, 855], "highest_polar_longitudinal_frequency_cm-1": 899}, "ground_state": {"method": "r²SCAN", "program": "dft", "energy_above_hull_meV_per_atom": 0, "magnetic_order": "none"}, "notes_on_the_results": {"notes": ["Of the 8.77 that the ions add to the mean permittivity, 1.88 comes from the vibration at 105 cm⁻¹ (kinetic energy 41% Bi, 33% O and 22% As), 1.67 from that at 122 cm⁻¹ (38% Bi, 29% O and 25% As) and 0.79 from that at 141 cm⁻¹ (39% Bi, 31% O and 26% As). The polar vibrations' mean frequency, weighted by what each adds and taken over inverse squares, is 156 cm⁻¹.", "The lowest optical vibration's kinetic energy is 90% Bi, and the highest one's 87% O and 13% As.", "The structure's symmetry forbids piezoelectricity.", "The remaining notes are on the crystal's structure and ground state.", "Without spin–orbit coupling, a wide gap in r²SCAN of an oxide of Bi is typically within about 10% of the measured edge of absorption."]}, "run_times": {"this_property": ["r²SCAN DFPT Γ-point phonons, permittivity and Born charges with their ground state (16 atoms, 48 k-points, further k-points of its own for the field's response): 41 s on 16 vCPUs (AMD EPYC)."]}}